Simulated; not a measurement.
{"formula": "Ti4C2SbAs", "space_group": "P-6m2", "property": "electric field gradients and quadrupole couplings", "method": {"name": "r²SCAN", "program": "dft", "known_error": "In our tests on 74 crystals, 83 quadrupole couplings of various elements lay typically 10% from the measured ones, and within 25% four times in five, though small ones can be far off."}, "notes": ["The gradients are for atoms at rest. Vzz is the tensor's principal value of largest size. A coupling is the size of eQVzz/h, for the isotope's tabulated quadrupole moment Q (Stone, IAEA, INDC(NDS)-0833, 2021). A site's number counts its element's sites in the structure's order.", "Spin–orbit coupling is left out, which can move the gradients at and beside Sb. In our tests it moved some heavy elements' by next to nothing, and Bi's in Bi₂Se₃ by over half."], "caution": "Some of these results are doubtful; see the notes after them.", "values": {"sites": {"Ti1": {"Vzz_1e21_V_per_m2": -0.02}, "Ti2": {"Vzz_1e21_V_per_m2": 1.74, "asymmetry": 0.0, "isotope": "49Ti", "quadrupole_coupling_size_MHz": 10.4, "highest_NQR_line_MHz": 2.23}, "C": {"Vzz_1e21_V_per_m2": 0.13, "asymmetry": 0.0}, "Sb": {"Vzz_1e21_V_per_m2": -28.1, "asymmetry": 0.0, "isotope": "121Sb", "quadrupole_coupling_size_MHz": 368, "highest_NQR_line_MHz": 111}, "As": {"Vzz_1e21_V_per_m2": -10.1, "asymmetry": 0.0, "Vzz_axis": "along c", "isotope": "75As", "quadrupole_coupling_size_MHz": 75.6, "highest_NQR_line_MHz": 37.8}}}, "structure": {"cell": {"a": 3.219, "c": 12.547}, "sites": [["Ti", "2g", 0, 0, 0.3541], ["Ti", "2h", "1/3", "2/3", 0.1768], ["C", "2i", "2/3", "1/3", 0.2635], ["Sb", "1a", 0, 0, 0], ["As", "1d", "1/3", "2/3", 0.5]], "relaxed_in": "r²SCAN", "starting_structure": "a calculated one from the Open Quantum Materials Database"}, "ground_state": {"method": "r²SCAN", "program": "dft", "energy_above_hull_meV_per_atom": 22, "magnetic_order": "none"}, "notes_on_the_results": {"notes": ["By Löwdin's projections, As's p orbital along the axis of Vzz holds 1.38 electrons, and the two across it 1.22 each on average. These counts move charge from anions to cations, so they compare only between sites with like neighbours, and to about 0.03 electron. In our tests an imbalance of under 0.2 electron followed the gradient poorly.", "At Ti1, Ti2, C and Sb, a coarser mesh of k-points may change the gradient by up to a quarter, or by 0.04 × 10²¹ V/m² where it is small.", "At Ti1 the asymmetry comes out as 0.00, and 49Ti's coupling and highest NQR line as 0.094 and 0.02 MHz. Only Vzz is given as a value, and it shows only that the gradient is near zero, since in a metal so small a one may be mostly the k-mesh's noise."]}, "run_times": {"this_property": ["r²SCAN single point with electric field gradients (8 atoms, 4,375 k-points): 15 s on 16 vCPUs (AMD EPYC).", "r²SCAN single point with electric field gradients (8 atoms, 2,000 k-points): 38 s on 4 vCPUs (AMD EPYC).", "r²SCAN single point (8 atoms, 900 k-points): 25 s on 4 vCPUs (AMD EPYC).", "Together these used 8.2 vCPU-minutes."]}}